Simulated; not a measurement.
{"formula": "CaLa3Ni", "space_group": "C2/m", "property": "a calculation that gave no result", "of": {"calculation": "the spins' linear response", "settings": {"transition": "Curie", "functional": "r2SCAN"}}, "method": {"name": "the spins' linear response, for the crystal as relaxed in r²SCAN", "program": "dft"}, "caution": "The crystal's structure or ground state is in some doubt; see the notes after the results.", "structure": {"cell": {"a": 16.312, "b": 3.99, "c": 12.752, "beta": 124.45}, "sites": [["Ca", "4i", 0.1063, 0, 0.4519], ["La", "4i", 0.0817, 0, 0.9431], ["La", "4i", 0.3468, 0, 0.7686], ["La", "4i", 0.3471, 0, 0.2391], ["Ni", "4i", 0.2662, 0, 0.9516]], "relaxed_in": "r²SCAN", "starting_structure": "a calculated one from the Alexandria database"}, "ground_state": {"method": "r²SCAN", "program": "dft", "energy_above_hull_meV_per_atom": 48, "magnetic_order": "ferrimagnetic", "kind_of_order_is_decided_in_this_method": false}, "notes_on_the_results": {"notes": ["The calculation in r²SCAN gave no ordering temperature. The order doesn't hold on the finer mesh, since some of its spins turn over, so there are no values.", "The remaining notes are on the crystal's structure and ground state.", "DFT often gives a metal weak moments that the real one lacks, so this one's may not be real."]}, "run_times": {"this_calculation": ["r²SCAN single point (10 atoms, 54 k-points, spin-polarised, light settings): 62 s on 4 vCPUs (Intel Xeon).", "r²SCAN single point with exchange couplings (10 atoms, 300 k-points, spin-polarised): 59 min on 16 vCPUs (AMD EPYC).", "Together these used 16 vCPU-hours."]}}